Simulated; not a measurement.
{"formula": "Sb4Se3S3", "space_group": "P2_1/m", "property": "effective masses", "method": {"name": "r²SCAN+rVV10 without spin–orbit coupling or phonons, as the bare bands' conductivity masses, averaged over each edge's carriers at 300 K", "program": "The DFT code and BoltzTraP2 26.3.1", "known_error": "In our tests against HSE06 with spin–orbit coupling, r²SCAN's mean masses were 8% off for the electrons of 12 semiconductors and 13% off for the holes of nine, which were mostly too light."}, "notes": ["A carrier's mass is the harmonic mean over directions.", "The distance to the next band is the least at one k-point, among the states within 0.1 eV of the edge.", "Spin–orbit coupling on its heavy atoms can change the masses markedly.", "Coordinates of k are in the reciprocal axes of the conventional cell.", "The remaining notes are on the crystal's structure and ground state.", "Without spin–orbit coupling, a narrow gap in r²SCAN+rVV10 of a compound of Sb, Te, Hg or Tl can be too wide as well as too narrow."], "structure": {"cell": {"a": 11.366, "b": 3.913, "c": 11.876, "beta": 91}, "sites": [["Sb", "2e", 0.0246, 0.25, 0.3555], ["Sb", "2e", 0.4655, 0.25, 0.858], ["Sb", "2e", 0.6762, 0.25, 0.5312], ["Sb", "2e", 0.8296, 0.25, 0.0269], ["Se", "2e", 0.443, 0.25, 0.3698], ["Se", "2e", 0.697, 0.25, 0.2094], ["Se", "2e", 0.817, 0.25, 0.7128], ["S", "2e", 0.0586, 0.25, 0.8836], ["S", "2e", 0.1237, 0.25, 0.5415], ["S", "2e", 0.3784, 0.25, 0.0462]], "relaxed_in": "r²SCAN+rVV10", "starting_structure": "an ordered model of a disordered alloy, made by putting other elements into a structure from the Materials Project or the Crystallography Open Database and relaxing it with the learned potential PET-OMat"}, "values": {"electron_mass_mₑ": 0.45, "electron_masses_by_direction_mₑ": {"along b": 0.18, "at 7° from a": 1.2, "at 7° from the normal to the ab plane": 2.6}, "electron_density_of_states_mass_mₑ": 1.0, "effective_density_of_conduction_states_at_300_K_per_cm3": 2.6e+19, "conduction_bottom_at": "zone-boundary point k = (0.5, 0, 0)", "distance_to_the_next_conduction_band_eV": 0.11, "hole_mass_mₑ": 1.2, "hole_masses_by_direction_mₑ": {"at 5° from the normal to the bc plane": 0.86, "along b": 1.4, "at 5° from c": 1.6}, "hole_density_of_states_mass_mₑ": 1.8, "effective_density_of_valence_states_at_300_K_per_cm3": 6.2e+19, "valence_top_at": "near k = (0.15, 0.02, −0.44)", "distance_to_the_next_valence_band_eV": 0.0}, "ground_state": {"method": "r²SCAN+rVV10", "program": "dft", "energy_above_hull_meV_per_atom": 1, "magnetic_order": "none"}, "run_times": {"this_property": ["r²SCAN+rVV10 single point with band energies, 6 runs (20 atoms, 20 k-points): from 11 s (bands at 35 k-points) to 44 s (bands at 320 k-points) on 16 vCPUs (AMD EPYC), summing to 3.2 min.", "r²SCAN+rVV10 single point with band energies (20 atoms, 20 k-points, bands at 2 k-points): 16 s on 4 vCPUs (AMD EPYC).", "BoltzTraP2, band interpolation and Boltzmann transport (20 atoms, 8 bands, 724 irreducible k-points): 20 s on 4 vCPUs (AMD EPYC).", "Together these used 54 vCPU-minutes."]}}